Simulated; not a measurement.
{"formula": "YAgZnGa2", "space_group": "I-4m2", "property": "electric field gradients and quadrupole couplings", "method": {"name": "r²SCAN", "program": "dft", "known_error": "In our tests on 74 crystals, 83 quadrupole couplings of various elements lay typically 10% from the measured ones, and within 25% four times in five, though small ones can be far off."}, "notes": ["The gradients are for atoms at rest. Vzz is the tensor's principal value of largest size. A coupling is the size of eQVzz/h, for the isotope's tabulated quadrupole moment Q (Stone, IAEA, INDC(NDS)-0833, 2021)."], "caution": "Some of these results are doubtful; see the notes after them.", "structure": {"cell": {"a": 4.167, "c": 10.808}, "sites": [["Y", "2a", 0, 0, 0], ["Ag", "2c", 0, 0.5, 0.25], ["Zn", "2d", 0, 0.5, 0.75], ["Ga", "4e", 0, 0, 0.3888]], "relaxed_in": "r²SCAN", "starting_structure": "a calculated one from the Alexandria database"}, "values": {"sites": {"Y": {"Vzz_1e21_V_per_m2": 3.88, "asymmetry": 0.0}, "Ag": {"Vzz_1e21_V_per_m2": -2.75, "asymmetry": 0.0}, "Zn": {"Vzz_1e21_V_per_m2": -1.33, "asymmetry": 0.0, "isotope": "67Zn", "quadrupole_coupling_size_MHz": 3.92, "highest_NQR_line_MHz": 1.18}, "Ga": {"Vzz_1e21_V_per_m2": 0.92, "asymmetry": 0.23, "Vzz_axis": "along c (towards a neighbouring Ga)", "isotope": "69Ga", "quadrupole_coupling_size_MHz": 3.81, "highest_NQR_line_MHz": 1.92}}}, "ground_state": {"method": "r²SCAN", "program": "dft", "energy_above_hull_meV_per_atom": 30, "magnetic_order": "none"}, "notes_on_the_results": {"notes": ["At Ga, a coarser mesh of k-points changes the gradient by 12%.", "By Löwdin's projections, Ga's p orbital along the axis of Vzz holds 0.90 electrons, and the two across it 0.99 each on average. These counts move charge from anions to cations, so they compare only between sites with like neighbours, and to about 0.03 electron. In our tests an imbalance of under 0.2 electron followed the gradient poorly.", "At Y, Ag and Zn, a coarser mesh of k-points may change the gradient by up to a quarter, or by 0.04 × 10²¹ V/m² where it is small."]}, "run_times": {"this_property": ["r²SCAN single point with electric field gradients, 2 runs (5 atoms): 29 s (1,944 k-points) and 49 s (4,608 k-points) on 4 vCPUs (AMD EPYC).", "r²SCAN single point (5 atoms, 972 k-points): 22 s on 4 vCPUs (AMD EPYC).", "Together these used 6.7 vCPU-minutes."]}}